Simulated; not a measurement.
{"formula": "Ba4MnPa3O12", "space_group": "Im-3m", "property": "band gap", "method": {"name": "HSE06, without phonons or spin–orbit coupling", "program": "dft", "known_error": "In our tests on eight chalcogenides of divalent manganese, HSE06 missed the measured gap by 0.3 eV on average, and was about 1 eV too narrow in the one oxide."}, "notes": ["Whether the gap is direct is left open, since the calculated cell is nearly 4 copies of a smaller one, whose bands it folds together.", "Spin–orbit coupling, which is left out, splits the 5f bands of protactinium, and may change this gap markedly.", "HSE06 can hold up moments and open a false gap in a compound that is really a metal, as many with one d electron or a mixed valence are.", "HSE06 with spin–orbit coupling isn't set up here for magnets.", "The remaining notes are on the crystal's structure and ground state.", "Few compounds of Pa have been made, so a missing competing phase is likelier than usual.", "Without a U, r²SCAN can turn an insulating oxide or halide with moments into a metal.", "r²SCAN can give a metal moments that are too large, or that the real one lacks, and can choose the wrong order."], "caution": "Some of these results are doubtful; see the notes after them.", "values": {"band_gap_eV": 0.14, "gap_type": null, "least_direct_gap_eV": null, "band_gap_with_spin_orbit_eV": null}, "structure": {"cell": {"a": 8.783}, "sites": [["Ba", "8c", 0.25, 0.25, 0.25], ["Mn", "2a", 0, 0, 0], ["Pa", "6b", 0, 0.5, 0.5], ["O", "12d", 0.25, 0, 0.5], ["O", "12e", 0.2558, 0, 0]], "relaxed_in": "r²SCAN", "starting_structure": "a calculated one from the Alexandria database"}, "ground_state": {"method": "r²SCAN", "program": "dft", "energy_above_hull_meV_per_atom": 84, "band_gap_eV": 0.0, "band_gap_with_spin_orbit_eV": 0.0, "magnetic_order": "ferromagnetic"}, "notes_on_the_results": {"notes": ["HSE06's state is the lower of two that were found with the d or f orbitals filled differently, by 6 meV per atom.", "The remaining notes are on the crystal's structure and ground state.", "The Mn ions lie on a symmetry axis and, by a rough count from the net moment, may have their d level partly filled. Uniform strains that split it led to no clearly lower state, but no run started from a Jahn–Teller distortion that alternates from ion to ion. So r²SCAN could have missed a gap that needs such a distortion, or an order of the orbitals or charges.", "The ground state's Fermi level lies about 0.1 eV above a gap of about 1.6 eV, with 1 electron between them for every 20 atoms, and about 0.2 eV below a gap of about 0.5 eV, with 2 holes between them for every 20 atoms. A functional without exact exchange, or a high symmetry, can spread out a carrier that the real crystal traps. r²SCAN puts the filled 5f levels of protactinium too high and the empty ones too low, which can close a gap, and then makes its magnetic order unreliable."]}, "run_times": {"this_property": ["HSE06 single point with band energies (20 atoms, 4×4×4 k-mesh, bands at 3 k-points, spin-polarised): 5.0 min on 16 vCPUs (AMD EPYC).", "HSE06 single point with band energies, 2 runs (20 atoms, 4×4×4 k-mesh, spin-polarised): 3.8 min (bands at 3 k-points) and 4.6 min (bands at 9 k-points) on 32 vCPUs (AMD EPYC).", "PBEsol+U single point, 2 runs (20 atoms, 2×2×2 k-mesh, spin-polarised): 13 to 18 s each on 4 vCPUs (AMD EPYC).", "PBEsol+U search for the lowest filling of the orbitals (20 atoms, 2×2×2 k-mesh, spin-polarised, light settings): 3.7 min on 4 vCPUs (AMD EPYC).", "Together these used 6.1 vCPU-hours."]}}